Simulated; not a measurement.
{"formula": "Mg5PdAg4", "space_group": "P4/mmm", "property": "optical response and colour of a metal", "method": {"name": "r²SCAN", "program": "dft", "known_error": "In our tests on 21 metals, its reflectance near 633 nm missed the measured one by 4 percentage points in the median, but by 19 to 28 in copper, TiN and AuAl₂, and in an earlier test by 38 in VN."}, "notes": ["The spectrum is that of independent particles, without local fields or spin–orbit coupling. The free electrons' damping isn't calculated, but taken as 0.1 eV. The transitions between bands are smeared by 0.1 eV, and their lifetimes, which would smooth peaks and dips, are left out.", "A reflectance is a flat surface's at normal incidence, and the colour is that of its mirror reflection in daylight. They and ε are means over polarisations. The film is free-standing and has that mean ε, and the sunlight is AM1.5G. The sphere is far smaller than the wavelength, and a value for a range is a mean over photon energy. The dip is the lowest clear local minimum from 390 to 750 nm, and its place is only rough.", "r²SCAN puts the filled d bands of Ag too high, so any transitions from them begin too low, in a true metal by some tenths of an eV.", "The lowest plasmon is taken as the first energy at which ε₁ rises through zero with an ε₂ under 2, or under 5 if that zero is sharp. The strongest peak of energy loss can lie far higher."], "structure": {"cell": {"a": 3.237, "c": 16.768}, "sites": [["Mg", "1a", 0, 0, 0], ["Mg", "2g", 0, 0, 0.2045], ["Mg", "2g", 0, 0, 0.4095], ["Pd", "1d", 0.5, 0.5, 0.5], ["Ag", "2h", 0.5, 0.5, 0.1018], ["Ag", "2h", 0.5, 0.5, 0.3069]], "relaxed_in": "r²SCAN", "starting_structure": "a calculated one from the Alexandria database"}, "values": {"unscreened_plasma_energy_of_free_electrons_eV": 7.94, "least_unscreened_plasma_energy_over_polarisations_eV": 7.62, "polarisation_of_plasmon_and_onset": "none, as they are those of the mean ε", "lowest_plasmon_eV": 7.94, "interband_onset_eV": null, "reflectance_percent": {"450 nm": 75, "550 nm": 72, "633 nm": 73, "650 nm": 75}, "permittivity_at_633_nm": {"ε1": -13, "ε2": 11}, "dip_in_reflectance": {"wavelength_nm": 600, "reflectance_percent": 70}, "interband_ε2": {"0.5 eV": 61, "0.75 eV": 29, "1 eV": 10, "1.25 eV": 5.9, "1.5 eV": 6.0, "2 eV": 10, "3 eV": 4.8, "5 eV": 2.6}, "plasmonic_quality_−ε1/ε2_at_633_nm": 1.2, "colour_CIELAB": {"L*": 88, "a*": 0, "b*": -2, "C*": 2}, "sunlight_absorbed_by_an_opaque_piece_percent": 17, "daylight_through_a_10_nm_film_percent": 30, "width_of_hyperbolic_range_eV": 0.0, "absorption_of_a_small_sphere_in_water_um2_per_um3": {"400 to 700 nm": 17, "700 to 1350 nm": 2.1}, "mean_interband_ε2_from_800_to_2500_nm": 18}, "ground_state": {"method": "r²SCAN", "program": "dft", "energy_above_hull_meV_per_atom": 1, "magnetic_order": "none"}, "notes_on_the_results": {"notes": ["The free electrons' plasma energy is 7.94 eV (8.1 across c and 7.6 along c). With the transitions between bands, the lowest plasmon lies at 7.94 eV, where the mean ε₁ rises through zero and ε₂, with the free electrons' part, is 1.4.", "Up to 8 eV, the mean ε₂ of the transitions between bands has a local peak of 12 at 2.2 eV. It is already over 1 at 0.3 eV, the lowest energy that is looked at, so no onset is given. A clear window, in which it stays under 1 just above the plasmon, is looked for only where the plasmon lies under 5 eV.", "At 633 nm, depending on the polarisation, it reflects 70% across c and 79% along c, a contrast of 9 points.", "Between 0.5 and 5 eV, a small sphere of it in water absorbs with its most prominent peak at 4.72 eV, where its cross-section for each volume is 158 μm² per μm³ and ε is −2.7 + 2.8i for the polarisation that absorbs most. The sphere's plasmon needs ε₁ near −3.5 and a small ε₂."]}, "run_times": {"this_property": ["r²SCAN single point with independent-particle optics (10 atoms, 507 k-points, 132 bands, k·p interpolation between the k-points): 2.0 min on 4 vCPUs (AMD EPYC)."]}}